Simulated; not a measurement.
{"formula": "MoTe2", "space_group": "P-6m2", "property": "Seebeck coefficient against doping and temperature", "of": {"carriers": "electrons"}, "method": {"name": "Boltzmann equation at a constant relaxation time, on HSE06's bands with spin–orbit coupling, as our own script fitted them to its levels and r²SCAN's", "program": "The DFT code and BoltzTraP2 26.3.1", "known_error": "In our tests on 16 doped crystals with gaps under 1 eV in r²SCAN, it missed 66 measured coefficients by 20 μV/K in the median, and nine in ten by under 70. Our checks add no k-points between the lines that a note describes, so a value can occasionally be off by several times what they show, above all where many bands cross near an edge, as in a supercell."}, "notes": ["Each mass is that of one parabolic band with as many electrons and the same conductivity or Seebeck coefficient. Those are of the electrons alone, and count the undoped crystal's own among them.", "The values without an axis are for grains of all orientations side by side.", "While one sign of carrier conducts, the coefficient depends on how the relaxation time changes with energy, and not on its length. The second set of values has scattering in proportion to the density of states, which in doped crystals missed measurements by more, nearly always falling short, and sometimes had the wrong sign.", "Doping only moves the Fermi level in the static crystal's bands, which is crude at 10²¹ per cm³. Phonon drag and polarons are left out, and whether the crystal can be so doped or so heated isn't calculated.", "The remaining notes are on the crystal's structure and ground state.", "Without spin–orbit coupling, a narrow gap in r²SCAN+rVV10 of a compound of Sb, Te, Hg or Tl can be too wide as well as too narrow."], "caution": "Some of these results are doubtful; see the notes after them.", "values": {"net_doping_per_cm3": [1e+18, 1e+19, 1e+20, 1e+21], "seebeck_coefficient_microvolt_per_K": {"300 K": [-584, -387, -203, -69], "600 K": [-688, -490, -296, -127], "900 K": [-700, -546, -350, -166]}, "seebeck_coefficient_with_scattering_by_density_of_states_microvolt_per_K": {"300 K": [-514, -317, -138, -27], "600 K": [-615, -418, -225, -68], "900 K": [-604, -476, -281, -105]}, "seebeck_coefficient_by_axis_microvolt_per_K": {"a": {"300 K": [-594, -398, -213, -71], "600 K": [-694, -496, -301, -125], "900 K": [-692, -546, -350, -163]}, "c": {"300 K": [-555, -358, -171, -55], "600 K": [-663, -465, -273, -133], "900 K": [-736, -544, -350, -183]}}, "conductivity_over_relaxation_time_1e18_per_ohm_m_s": {"300 K": [0.046, 0.46, 4.4, 34], "600 K": [0.038, 0.37, 3.7, 31], "900 K": [0.033, 0.31, 3.1, 27]}, "conductivity_over_relaxation_time_by_axis_1e18_per_ohm_m_s": {"a": {"300 K": [0.051, 0.51, 5.0, 44], "600 K": [0.045, 0.45, 4.4, 39], "900 K": [0.041, 0.38, 3.7, 33]}, "c": {"300 K": [0.035, 0.35, 3.1, 15], "600 K": [0.022, 0.22, 2.1, 15], "900 K": [0.018, 0.17, 1.7, 14]}}, "undoped_seebeck_coefficient_microvolt_per_K": {"600 K": -262, "900 K": -195}, "undoped_seebeck_coefficient_with_scattering_by_density_of_states_microvolt_per_K": {"600 K": 100, "900 K": 49}, "undoped_seebeck_coefficient_by_axis_microvolt_per_K": {"a": {"600 K": -148, "900 K": -116}, "c": {"600 K": -1038, "900 K": -782}}, "undoped_conductivity_over_relaxation_time_1e18_per_ohm_m_s": {"600 K": 0.00013, "900 K": 0.01}, "undoped_conductivity_over_relaxation_time_by_axis_1e18_per_ohm_m_s": {"a": {"600 K": 0.00017, "900 K": 0.014}, "c": {"600 K": 4.9e-05, "900 K": 0.0037}}, "undoped_carriers_of_each_sign_per_cm3": {"600 K": 2000000000000000.0, "900 K": 2e+17}, "fermi_level_above_the_conduction_band_bottom_eV": {"300 K": [-0.11, -0.05, 0.02, 0.15], "600 K": [-0.28, -0.16, -0.04, 0.12], "900 K": [-0.48, -0.31, -0.12, 0.09]}, "conductivity_mass_in_electron_masses": {"300 K": [0.61, 0.62, 0.64, 0.82], "600 K": [0.75, 0.75, 0.77, 0.92], "900 K": [0.91, 0.91, 0.92, 1.1]}, "seebeck_mass_in_electron_masses": {"300 K": [2.0, 2.0, 2.1, 2.4], "600 K": [2.3, 2.3, 2.3, 2.4], "900 K": [2.3, 2.3, 2.3, 2.4]}, "highest_power_factor_over_relaxation_time_1e10_W_per_m_K2_s": {"300 K": 21, "600 K": 51, "900 K": 74}, "doping_at_that_power_factor_per_cm3": {"300 K": 3e+20, "600 K": 7e+20, "900 K": 1e+21}, "seebeck_coefficient_at_that_power_factor_microvolt_per_K": {"300 K": -136, "600 K": -151, "900 K": -166}, "gap_of_these_bands_eV": 1.17}, "structure": {"cell": {"a": 3.54, "c": 22.015}, "sites": [["Mo", "1a", 0, 0, 0], ["Mo", "2h", "1/3", "2/3", 0.3222], ["Te", "2g", 0, 0, 0.2406], ["Te", "2g", 0, 0, 0.4037], ["Te", "2h", "1/3", "2/3", 0.0815]], "relaxed_in": "r²SCAN+rVV10", "starting_structure": "a calculated one from the Alexandria database"}, "ground_state": {"method": "r²SCAN+rVV10", "program": "dft", "energy_above_hull_meV_per_atom": 11, "magnetic_order": "none"}, "notes_on_the_results": {"notes": ["The bands are r²SCAN's, corrected by a fit to HSE06's own levels at 47 k-points. Near the edges the fit misses a point that is left out of it by about 6 meV, on average.", "The bands have a gap of 1.17 eV.", "The sums count the calculated bands' states within 1.2 eV of the band edges, with BoltzTraP2's limit on the Fermi function's argument (fd._FD_XMAX) set to 60. For the second set, our script finds the mean squared velocity at each energy in bins of 0.005 meV, on up to eight randomly shifted k-meshes.", "BoltzTraP2 interpolated the bands from 387 k-points that symmetry leaves distinct, and misses further points near the edges by about 1 meV. The crystal's lattice planes lie up to 22.0 Å apart, so each k-point near a band edge was put on a line of 16 across the zone, at right angles to those planes. As a check, the sums were repeated with lines of half as many, and with a Fourier series that is smoother from one line to the next, each time with other random shifts. That changes the given tables of Seebeck coefficients and conductivities by 2% or less, with a coefficient's size taken as at least 86 μV/K and at most 500.", "The undoped crystal's own electrons and holes change the coefficient by 10 μV/K or more up to 10¹⁸ per cm³ at 900 K, and the second set's often at heavier doping and lower temperature too. Those values hang on the gap, and on giving electrons and holes the same relaxation time.", "The undoped values hang on the gap, and the coefficient above all on the assumption that electrons and holes have the same relaxation time. At 600 and 900 K the two sets disagree even in its sign, so the bands alone don't settle it. At 600 K they hold only for a perfect crystal, since a real one's defects can outnumber so few carriers. At 300 K so few carriers cross the gap that they aren't given.", "The highest power factor is sought among the dopings of 10¹⁷ to 10²¹ per cm³ that give the coefficient the carriers' own sign, and leave the Fermi level within 0.5 eV of the gap. At 900 K it is still rising at one of those limits.", "The remaining notes are on the crystal's structure and ground state.", "The crystal lies 11 meV per atom above another structure of this formula, a measured one (COD 9009147) in space group P6_3/mmc."]}, "run_times": {"this_property": ["r²SCAN single point, 2 runs (9 atoms): 6 s (49 k-points) and 12 s (242 k-points) on 4 vCPUs (AMD EPYC).", "r²SCAN single point with band energies, 2 runs (9 atoms, 162 k-points): 14 s (bands at 26 k-points) and 22 s (bands at 75 k-points) on 4 vCPUs (AMD EPYC).", "r²SCAN+SOC single point with band energies, 8 runs (9 atoms, 128 k-points): from 16 s (bands at 5 k-points) to 65 s (bands at 95 k-points) on 16 vCPUs, summing to 5.5 min.", "Gaussian-process model of a hybrid's correction to the bands, 4 runs: 1 to 2 s each on 4 vCPUs (Intel Xeon), summing to 6 s.", "HSE06+SOC single point with band energies, 4 runs (9 atoms, 25 k-points, light settings): from 95 s (bands at 9 k-points) to 4.5 min (bands at 12 k-points) on 16 vCPUs (AMD EPYC), summing to 13 min.", "BoltzTraP2, band interpolation and Boltzmann transport, 3 runs (9 atoms, 28 bands): from 30 s (215 irreducible k-points) to 90 s (387 irreducible k-points) on 4 vCPUs (AMD EPYC), summing to 3.2 min.", "Together these used 5.1 vCPU-hours."]}}